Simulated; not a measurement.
{"formula": "Li3As", "space_group": "P6_3/mmc", "property": "band gap", "method": {"name": "HSE06, without phonons or spin–orbit coupling, but for the values that name the coupling", "program": "dft", "known_error": "In our tests on 150 semiconductors to which it gave 1 to 4 eV, HSE06 missed the measured gap by 0.3 eV on average, and was up to about 1 eV too narrow in ionic ones."}, "notes": ["In our tests on 16 gaps under 4 eV, HSE06 with the coupling was 0.2 eV narrower than measured on average, and it can be 1 eV narrower in an ionic crystal."], "caution": "The crystal's structure or ground state is in some doubt; see the notes after the results.", "values": {"band_gap_eV": 1.18, "gap_type": "indirect", "valence_top_at": "Γ", "conduction_bottom_at": "K", "least_direct_gap_eV": 2.5, "least_direct_gap_at": "Γ", "band_gap_with_spin_orbit_eV": 1.09}, "structure": {"cell": {"a": 4.353, "c": 7.772}, "sites": [["Li", "2b", 0, 0, 0.25], ["Li", "4f", "1/3", "2/3", 0.5848], ["As", "2c", "1/3", "2/3", 0.25]], "relaxed_in": "r²SCAN", "starting_structure": "a measured one from the Crystallography Open Database"}, "ground_state": {"method": "r²SCAN", "program": "dft", "energy_above_hull_meV_per_atom": 0, "band_gap_eV": 1.05, "magnetic_order": "none"}, "notes_on_the_results": {"notes": ["The gap with spin–orbit coupling is HSE06's, less the 0.09 eV that the coupling takes from the gap in r²SCAN on this structure.", "The remaining notes are on the crystal's structure and ground state.", "Learned potentials relaxed some other structures of this formula and put them higher, and DFT didn't calculate them, so one may still be lower."]}, "run_times": {"this_property": ["HSE06 single point with band energies (8 atoms, 144 k-points, bands at 1 k-point): 16 s on 16 vCPUs (AMD EPYC).", "r²SCAN+SOC single point with band energies (8 atoms, 81 k-points, with a search for the band edges over many further k-points): 6 s on 16 vCPUs (AMD EPYC).", "Together these used 5.9 vCPU-minutes.", "Of these, the runs added for a study of the band edges with spin–orbit coupling (methods run: r²SCAN+SOC) used 96 vCPU-seconds.", "A calculation may also rest on runs that weren't added for it."]}}